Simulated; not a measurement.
{"formula": "ErBiW2O9", "space_group": "Pnma", "property": "a lanthanide's 4f levels, the gap with them, and whether a valence holds", "method": {"name": "r²SCAN+U on the 4f shell, starting from the crystal as relaxed in r²SCAN", "program": "our DFT code", "settings": {"U": 5, "valence": 3}, "run_in": "r²SCAN+U, with Er³⁺ and U = 5 eV", "in_general": "The crystal is recalculated, unmoved, with U on the 4f electrons, their spins usually parallel, without spin–orbit coupling or multiplets. Gaps are mostly too narrow: at U = 5 eV, EuO gets 0.3 eV in its measured cell, against 0.9 measured (Steeneken, arXiv:1203.6771), and less if relaxed without U. Trivalent ions' 4f levels lie too low against anions' states (empty ones by 1.5–2.5 eV in four oxides), widening Ce³⁺'s gaps. Our DFT code or VASP gives the states and their weights on the 4f shell, and our own scripts steer the shell to its valence and read the levels from those weights.", "caveats": ["This method tends to put a trivalent ion's 4f levels too low against an anion's states. At U = 5 eV, measured gaps put that error at 1.5 to 2.5 eV for the empty levels of four oxides. Filled levels seem at least as far off, and the error may be different beside other anions.", "The U of 5 eV was chosen here among published values, partly by the measured gaps of the lanthanides' sesquioxides, which may have included this crystal.", "Our PAW files hold the 4f electrons of Er in the core, as those of a trivalent ion, so its 4f moments and levels are left out unless a method treats that shell by name."]}, "notes": ["Which orbitals are filled was chosen by a search in PBEsol+U, which doesn't prove that no filling is lower."], "structure": {"cell": {"a": 31.866, "b": 5.627, "c": 3.935}, "sites": [["Er", "4c", 0.1678, 0.25, 0.2371], ["Bi", "4c", 0.0277, 0.25, 0.7872], ["W", "4c", 0.2937, 0.25, 0.2957], ["W", "4c", 0.4199, 0.25, 0.7906], ["O", "4c", 0.2387, 0.25, 0.229], ["O", "4c", 0.2975, 0.25, 0.7482], ["O", "4c", 0.426, 0.25, 0.2453], ["O", "8d", 0.0292, 0.5213, 0.2383], ["O", "8d", 0.1141, 0.5012, 0.2366], ["O", "8d", 0.1788, 0.0283, 0.7326]], "relaxed_in": "r²SCAN", "starting_structure": "a calculated one from the Materials Project"}, "values": {"band_gap_with_the_4f_electrons_by_r²SCAN+U_in_eV": 3.25, "position_of_the_highest_filled_4f_level_by_r²SCAN+U_in_eV": -3.4, "position_of_the_lowest_empty_4f_level_by_r²SCAN+U_in_eV": 5.1, "whether_the_4f_shell_keeps_its_valence_in_r²SCAN+U": true}, "notes_on_the_results": {"notes": ["4f levels: our DFT code calculated the crystal again in r²SCAN+U, with U − J = 5 eV on Er's 4f electrons, which are in the valence, without spin–orbit coupling and without moving an atom. It started Er as Er³⁺, 4f¹¹, with all 4f spins parallel.", "The shell keeps that count. Its empty orbitals take 0.03 electrons more, by mixing with the neighbours' states.", "The highest filled 4f level is centred 3.4 eV below the top of the filled states that are less than half 4f, and the lowest empty one 5.1 eV above that top. This method tends to put a trivalent ion's 4f levels too low against an anion's states. At U = 5 eV, measured gaps put that error at 1.5 to 2.5 eV for the empty levels of four oxides. Filled levels seem at least as far off, and the error may be different beside other anions.", "Band gap with the 4f electrons: 3.25 eV, from states that are 0% 4f to states that are 0% 4f.", "The spin moment on Er is 2.97 μB, and the net spin moment 3.00 μB per formula unit. By Hund's rules the free ion has an orbital moment too, which is left out here, and which adds to the spin, for J = 15/2 and gJ = 9.00 μB."]}, "run_times": {"this_calculation": ["Our DFT code, r²SCAN+U ground state and band edges, after a search of 4f occupations in PBEsol+U (52 atoms, 18 k-points, spin-polarised): 9.3 min on 32 vCPUs (AMD EPYC)."]}}